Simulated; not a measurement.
{"formula": "PtSnTe", "space_group": "Pca2_1", "property": "elastic stiffness", "method": {"name": "r²SCAN, from the stresses under strains of about 1% with the atoms relaxed, at 0 K", "program": "dft", "known_error": "In our tests of r²SCAN on semiconductors and insulators without moments, the bulk modulus was typically 6% from the measured one (167 crystals), and the shear modulus 4%, mostly too high (57)."}, "notes": ["The constants are the independent ones, in Voigt's notation, with x along a and y in the plane of a and b.", "The first three moduli are a polycrystal's, as Hill's means of Reuss's and Voigt's bounds, and they give the sound speeds and the Debye temperature. The hydrostatic bulk modulus is a single crystal's, in the limit of zero pressure. The minimum conductivity is Cahill's estimate of what vibrations alone would carry in the same solid fully disordered, at high temperature, and isn't the crystal's.", "An elastically stable crystal can still have unstable vibrations.", "The values leave out spin–orbit coupling."], "caution": "The crystal's structure or ground state is in some doubt; see the notes after the results.", "values": {"bulk_modulus_GPa": 106, "shear_modulus_GPa": 60.2, "young_modulus_GPa": 152, "poisson_ratio": 0.26, "elastically_stable": true, "elastic_constants_GPa": {"C11": 209, "C12": 56.6, "C13": 55.0, "C22": 204, "C23": 52.2, "C33": 212, "C44": 49.7, "C55": 54.2, "C66": 49.6}, "density_g_per_cm3": 10.5, "hydrostatic_bulk_modulus_GPa": 106, "bulk_modulus_bounds_GPa": [106, 106], "shear_modulus_bounds_GPa": [59.0, 61.4], "universal_anisotropy_index": 0.21, "bulk_over_shear_modulus": 1.76, "young_moduli_along_x_y_z_GPa": [185, 181, 190], "linear_compressibilities_along_x_y_z_per_TPa": [3.09, 3.25, 3.11], "longitudinal_sound_speed_km_per_s": 4.22, "transverse_sound_speed_km_per_s": 2.4, "mean_sound_speed_km_per_s": 2.67, "debye_temperature_K": 278, "minimum_lattice_thermal_conductivity_W_per_m_K": 0.61}, "structure": {"cell": {"a": 6.542, "b": 6.567, "c": 6.528}, "sites": [["Pt", "4a", 0.0043, 0.2452, 0], ["Sn", "4a", 0.1286, 0.1189, 0.37], ["Te", "4a", 0.1247, 0.6287, 0.1229]], "relaxed_in": "r²SCAN", "starting_structure": "a calculated one from the Materials Cloud three-dimensional crystals database, as copied in the data set Massive Atomic Diversity"}, "ground_state": {"method": "r²SCAN", "program": "dft", "energy_above_hull_meV_per_atom": 0, "magnetic_order": "none"}, "notes_on_the_results": {"notes": ["The remaining notes are on the crystal's structure and ground state.", "Without spin–orbit coupling, a narrow gap in r²SCAN of a compound of Sb, Te, Hg or Tl can be too wide as well as too narrow."]}, "run_times": {"this_property": ["r²SCAN relaxation in a fixed cell for the elastic constants, 6 runs (12 atoms, 11×11×11 k-mesh): from 6.6 min to 11 min (both of those: 5 steps) on 16 vCPUs (AMD EPYC), summing to 52 min."]}}